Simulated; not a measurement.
{"formula": "Sr2Co(BO3)2", "space_group": "C2/m", "property": "Raman spectrum", "method": {"name": "harmonic modes at Γ, from force constants by displacements in r²SCAN+U, and Raman tensors by perturbation theory in PBEsol, with Placzek's formula for a powder's areas at 532 nm and 300 K, off resonance", "program": "The DFT code, with our own scripts for the modes, their symmetries and their areas", "known_error": "In our tests on 11 magnets with a gap, ten of them with a U, half of 62 measured Raman lines were met within 1.2%, and nine in ten within 3.8%."}, "notes": ["Strongest means of largest area. Widths aren't calculated, and a narrow line may stand taller.", "At third order the DFT code takes a magnet only in a GGA without a U, whose gap is usually far too narrow, and the response may then be several times too large. So the lines' areas, the permittivity and any longitudinal frequency are unsettled, and nothing that rests on them counts as a value.", "Only a few kinds of bond are examined in naming a mode's motion, so it may also stretch others.", "The magnetic order has less symmetry than the atoms, and the modes are averaged over its domains, so any splitting that it causes is left out.", "Scattering by magnons is left out.", "The remaining notes are on the crystal's structure and ground state.", "In our tests on oxides, the gap in r²SCAN with a U missed measured ones by 0.5 eV on average, and was about as often too wide as too narrow.", "r²SCAN+U can choose the wrong magnetic order, or give one to a crystal that really has none."], "caution": "Some of these results are doubtful; see the notes after them.", "structure": {"cell": {"a": 9.06, "b": 5.142, "c": 6.119, "beta": 118.11}, "sites": [["Sr", "4i", 0.2077, 0, 0.6862], ["Co", "2a", 0, 0, 0], ["B", "4i", 0.4407, 0, 0.2377], ["O", "4i", 0.2721, 0, 0.1599], ["O", "8j", 0.0285, 0.269, 0.2752]], "relaxed_in": "r²SCAN+U (U = 2.3 eV on Co)", "starting_structure": "a calculated one from the Open Quantum Materials Database"}, "values": {"lines_allowed_by_symmetry": 15, "strongest_line_cm-1": null, "strongest_line_percent_of_area": null, "strongest_line_efficiency_1e-9_per_cm_per_sr": null, "total_efficiency_1e-9_per_cm_per_sr": null, "lines": [{"frequency_cm-1": 111, "symmetry": "Bg", "area_percent_of_strongest": null, "kinetic_energy_and_motion": "Sr 62%, O 35%"}, {"frequency_cm-1": 121, "symmetry": "Ag", "area_percent_of_strongest": null, "kinetic_energy_and_motion": "Sr 74%, O 22%"}, {"frequency_cm-1": 147, "symmetry": "Ag", "area_percent_of_strongest": null, "kinetic_energy_and_motion": "Sr 86%"}, {"frequency_cm-1": 168, "symmetry": "Bg", "area_percent_of_strongest": null, "kinetic_energy_and_motion": "O 61%, Sr 36%"}, {"frequency_cm-1": 210, "symmetry": "Bg", "area_percent_of_strongest": null, "kinetic_energy_and_motion": "O 95%; turns BO₃ groups"}, {"frequency_cm-1": 217, "symmetry": "Ag", "area_percent_of_strongest": null, "kinetic_energy_and_motion": "O 59%, Sr 36%"}, {"frequency_cm-1": 245, "symmetry": "Bg", "area_percent_of_strongest": null, "kinetic_energy_and_motion": "O 92%; turns BO₃ groups"}, {"frequency_cm-1": 260, "symmetry": "Ag", "area_percent_of_strongest": null, "kinetic_energy_and_motion": "O 89%"}, {"frequency_cm-1": 340, "symmetry": "Ag", "area_percent_of_strongest": null, "kinetic_energy_and_motion": "O 82%, B 18%; shifts BO₃ groups"}, {"frequency_cm-1": 573, "symmetry": "Bg", "area_percent_of_strongest": null, "kinetic_energy_and_motion": "O 92%; bends BO₃ groups"}, {"frequency_cm-1": 596, "symmetry": "Ag", "area_percent_of_strongest": null, "kinetic_energy_and_motion": "O 92%; bends BO₃ groups"}, {"frequency_cm-1": 781, "symmetry": "Ag", "area_percent_of_strongest": null, "kinetic_energy_and_motion": "B 79%, O 21%; bends BO₃ groups"}, {"frequency_cm-1": 943, "symmetry": "Ag", "area_percent_of_strongest": null, "kinetic_energy_and_motion": "O 100%; stretches B–O symmetrically"}, {"frequency_cm-1": 1179, "symmetry": "Bg", "area_percent_of_strongest": null, "kinetic_energy_and_motion": "B 75%, O 25%; stretches B–O antisymmetrically"}, {"frequency_cm-1": 1235, "symmetry": "Ag", "area_percent_of_strongest": null, "kinetic_energy_and_motion": "B 75%, O 25%; stretches B–O antisymmetrically"}], "optical_modes_by_where_symmetry_allows_them": {"Raman": "9Ag + 6Bg", "infrared": "6Au + 9Bu"}, "mean_electronic_permittivity_in_PBEsol": null}, "ground_state": {"method": "r²SCAN+U", "program": "dft", "energy_above_hull_meV_per_atom": 0, "magnetic_order": "antiferromagnetic"}, "notes_on_the_results": {"notes": ["Those differ slightly, which adds to the error of any difference between the runs, and can by itself fail a check.", "By the unsettled areas, the line of largest area, at 245 cm⁻¹ and of symmetry Bg, has an efficiency of 2278 × 10⁻⁹ per cm and steradian, and 33% of the area of all the lines. Together, they have 6986 × 10⁻⁹ per cm and steradian.", "In the vibration at 245 cm⁻¹, with the largest move of an atom taken as 0.1 Å, the first-order changes of length include −0.09 to +0.09 Å for Co–O (2.10 to 2.18 Å long, and changing most at 2.10) and −0.07 to +0.07 Å for Sr–O (2.58 to 2.71 Å long, and changing most at 2.58).", "For the three strongest lines by the unsettled areas, the sites with at least 15% of the kinetic energy are: O2 (92%) in the Bg line at 245 cm⁻¹; O1 (58%) and O2 (31%) in the Ag line at 260 cm⁻¹; B (75%) and O1 (18%) in the Ag line at 1235 cm⁻¹. An element's sites are numbered in the structure's order.", "With a least direct gap of only 0.34 eV in PBEsol, the Raman strengths are rough, and in our test a gap of 1.2 eV gave ZnO the wrong strongest line. They grow fast as a gap narrows, so any error in the gap shows in them, and a laser of 2.33 eV that is near the real gap, or above it, gives other strengths, by resonance.", "A separate calculation of its harmonic spectrum, by frozen waves, found no imaginary mode at its own wavevectors."]}, "run_times": {"this_property": ["r²SCAN+U finite-difference Γ-point phonons with their ground state (22 atoms, 48 k-points, spin-polarised): 6.9 min on 16 vCPUs (AMD EPYC).", "PBEsol single point (22 atoms, 48 k-points, spin-polarised): 9 s on 16 vCPUs (AMD EPYC).", "PBEsol DFPT Raman tensors and χ⁽²⁾ with their ground state (22 atoms, 60 k-points, 96-point k-mesh for the field's response in a reduced basis, spin-polarised): 38 min on 16 vCPUs (AMD EPYC).", "PBEsol single point, 2 runs (22 atoms, spin-polarised): 15 s (48 k-points) and 33 s (160 k-points) on 16 vCPUs (AMD EPYC).", "PBEsol single point with band energies, 2 runs (22 atoms, 160 k-points, spin-polarised): 32 s (bands at 7 k-points) and 64 s (bands at 274 k-points) on 16 vCPUs (AMD EPYC).", "Together these used 13 vCPU-hours."]}}